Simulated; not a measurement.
{"formula": "Yb2Pd2In", "space_group": "P4/mbm", "property": "orbital make-up of the electronic states", "method": {"name": "r²SCAN, with Löwdin's projections of the states", "program": "our DFT code", "known_error": "In our tests on 61 crystals, our DFT code and VASP agreed within 0.05 eV on a centre and 1 point on a share nine times in ten, but another choice of orbitals often changes a share by 10 to 60% of itself, and typically moves a centre by 0.1 eV, or by 0.3 for an early metal's d and 0.7 for a metal's p."}, "notes": ["Our DFT code projects the states on free atoms' orbitals, made orthogonal by Löwdin's method, and our own script averages over energy, so counts and shares are approximate.", "A shell's centre is the mean energy of the middle 80% of its filled states, over all its element's atoms, and its marks are the means around their 10% and 90% points. Its count includes its share of the bonds, so a formally empty shell has one too.", "Energies are from the Fermi level, and states are counted down to −12 eV, or −17 for Yb 5d, In 5s and In 5p. A shell may have gaps between its marks, so its centre is a mean and needn't be a level. Weight in a distant band can pull a mark far out, and the centre too.", "Densities of states are of both spins, and are converged to about 5%, except beside narrow peaks and in dips. Those at the Fermi level are averaged over about 0.1 eV, so beside a steep edge they take in its tail.", "The rest of the states lies in shells that aren't named, such as most elements' outer s, or in no orbital, as between the atoms. Most metals' empty p shells aren't projected on, so their neighbours' counts and shares take in part of that weight.", "The d shell of Yb is wide enough to take in part of the neighbours' states, so its weight in the filled states and at the Fermi level can be too high.", "These states are calculated without spin–orbit coupling, which would split In 5p and Yb 4f.", "The remaining notes are on the crystal's structure and ground state.", "r²SCAN binds trivalent Yb too weakly, by about 0.6 eV for each Yb atom beyond its usual error, and divalent YbCl₂ by 0.4, in our tests against measurement. It also puts Yb's filled 4f levels too high, which narrows the gap of a compound of divalent Yb or closes it."], "caution": "The crystal's structure or ground state is in some doubt; see the notes after the results.", "structure": {"cell": {"a": 7.497, "c": 3.875}, "sites": [["Yb", "4g", 0.1699, 0.6699, 0], ["Pd", "4h", 0.3684, 0.8684, 0.5], ["In", "2b", 0, 0, 0.5]], "relaxed_in": "r²SCAN", "starting_structure": "a calculated one from the Materials Project"}, "values": {"filled_shells": {"Yb 5d": {"electrons_per_atom": 1.7, "centre_eV": -2.79, "lower_mark_eV": -5.8, "upper_mark_eV": -0.4}, "Yb 4f": {"electrons_per_atom": 13.7, "centre_eV": -0.28, "lower_mark_eV": -0.4, "upper_mark_eV": -0.2}, "Pd 4d": {"electrons_per_atom": 9.3, "centre_eV": -3.2, "lower_mark_eV": -4.0, "upper_mark_eV": -2.1}, "In 5s": {"electrons_per_atom": 1.0, "centre_eV": -5.73, "lower_mark_eV": -7.1, "upper_mark_eV": -1.7}, "In 5p": {"electrons_per_atom": 2.0, "centre_eV": -2.34, "lower_mark_eV": -4.5, "upper_mark_eV": -0.4}}, "states_at_the_fermi_level_per_eV_per_atom": 0.82, "mean_states_per_eV_per_atom_in_ranges_from_the_fermi_level": {"−1.5 to 0 eV": 4.09, "−0.3 to 0 eV": 12.29, "0 to 0.3 eV": 0.62, "0 to 1.5 eV": 0.59}, "shares_at_the_fermi_level_percent": {"Yb 4f": 60, "Yb 5d": 15, "In 5p": 10, "Pd 4d": 8, "In 5s": 1, "the rest": 6}, "states_at_the_fermi_level_per_eV_per_atom_of_its_element": {"Yb 5d": 0.3, "Yb 4f": 1.23, "Pd 4d": 0.16, "In 5s": 0.035, "In 5p": 0.41}}, "ground_state": {"method": "r²SCAN", "program": "our DFT code", "energy_above_hull_meV_per_atom": 3, "magnetic_order": "none"}, "notes_on_the_results": {"notes": ["Within 1.5 eV of the Fermi level the density of states, per eV and atom and averaged over about 0.1 eV, is highest (23.13) at −0.25 eV. It stays above half of that from −0.38 to −0.18 eV. Within 1.5 eV of the Fermi level it is lowest (0.47) at the lower end of that range.", "The remaining notes are on the crystal's structure and ground state.", "Spin–orbit coupling takes the ground state's density of states at the Fermi level from 0.82 to 3.12 per eV per atom. So large a change may come from a sharp peak, and is then unreliable."]}, "run_times": {"this_property": ["Our DFT code, r²SCAN single point with density of states (10 atoms, 225 k-points, 1,377-point k-mesh for the density of states): 28 s on 16 vCPUs (AMD EPYC)."]}}